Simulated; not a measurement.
{"formula": "La2ZnTiO6", "space_group": "P2_1/c", "property": "Seebeck coefficient against doping and temperature", "of": {"carriers": "electrons"}, "method": {"name": "Boltzmann equation at a constant relaxation time, on HSE06's bands with spin–orbit coupling, as our own script fitted them to its levels and r²SCAN's", "program": "The DFT code and BoltzTraP2 26.3.1"}, "notes": ["BoltzTraP2 interpolated the bands from 211 k-points that symmetry leaves distinct, and misses further points near the edges by about 4 meV.", "Each mass is that of one parabolic band with as many electrons and the same conductivity or Seebeck coefficient.", "The values without an axis are for grains of all orientations side by side. In so low a symmetry the axes are the conductivity's principal ones, which are found anew at each doping and temperature.", "While one sign of carrier conducts, the coefficient depends on how the relaxation time changes with energy, and not on its length. The second set of values has scattering in proportion to the density of states, which in doped crystals missed measurements by more, nearly always falling short, and sometimes had the wrong sign.", "Doping only moves the Fermi level in the static crystal's bands, which is crude at 10²¹ per cm³. Phonon drag and polarons are left out, and whether the crystal can be so doped or so heated isn't calculated.", "The remaining notes are on the crystal's structure and ground state.", "In a wide-gap oxide of Ti, V, Nb, Ta, Mo or W, the gap in r²SCAN is typically 0 to 15% below the measured edge of absorption, by our tests."], "caution": "Some of these results are doubtful; see the notes after them.", "structure": {"cell": {"a": 5.568, "b": 5.629, "c": 9.651, "beta": 125.17}, "sites": [["La", "4e", 0.2572, 0.0387, 0.7492], ["Zn", "2a", 0, 0, 0], ["Ti", "2d", 0.5, 0, 0.5], ["O", "4e", 0.1773, 0.0205, 0.2588], ["O", "4e", 0.2628, 0.7023, 0.0421], ["O", "4e", 0.3433, 0.2192, 0.0446]], "relaxed_in": "r²SCAN", "starting_structure": "a measured one from the Crystallography Open Database"}, "values": {"net_doping_per_cm3": [1e+18, 1e+19, 1e+20, 1e+21], "seebeck_coefficient_microvolt_per_K": {"300 K": [-679, -480, -286, -114], "600 K": [-774, -576, -378, -187], "900 K": [-821, -622, -424, -228]}, "seebeck_coefficient_with_scattering_by_density_of_states_microvolt_per_K": {"300 K": [-602, -405, -213, -45], "600 K": [-707, -509, -312, -122], "900 K": [-766, -567, -369, -175]}, "seebeck_coefficient_by_axis_microvolt_per_K": {"best conducting": {"300 K": [-679, -480, -285, -107], "600 K": [-764, -566, -368, -175], "900 K": [-809, -611, -412, -216]}, "second": {"300 K": [-669, -471, -276, -106], "600 K": [-768, -570, -372, -183], "900 K": [-817, -618, -420, -225]}, "third": {"300 K": [-740, -543, -355, -209], "600 K": [-847, -649, -451, -254], "900 K": [-875, -677, -478, -280]}}, "conductivity_over_relaxation_time_1e18_per_ohm_m_s": {"300 K": [0.0093, 0.092, 0.89, 6.6], "600 K": [0.0048, 0.048, 0.47, 4.1], "900 K": [0.003, 0.03, 0.3, 2.7]}, "conductivity_over_relaxation_time_by_axis_1e18_per_ohm_m_s": {"best conducting": {"300 K": [0.016, 0.16, 1.6, 12], "600 K": [0.0081, 0.08, 0.79, 6.6], "900 K": [0.0048, 0.048, 0.48, 4.2]}, "second": {"300 K": [0.01, 0.1, 0.96, 6.7], "600 K": [0.0049, 0.049, 0.48, 4.1], "900 K": [0.003, 0.03, 0.3, 2.7]}, "third": {"300 K": [0.0015, 0.015, 0.15, 1.5], "600 K": [0.0015, 0.015, 0.15, 1.5], "900 K": [0.0013, 0.013, 0.13, 1.2]}}, "fermi_level_above_the_conduction_band_bottom_eV": {"300 K": [-0.14, -0.08, -0.02, 0.06], "600 K": [-0.36, -0.24, -0.12, 0.01], "900 K": [-0.6, -0.43, -0.25, -0.06]}, "conductivity_mass_in_electron_masses": {"300 K": [3.0, 3.1, 3.2, 4.3], "600 K": [5.8, 5.8, 5.9, 7.0], "900 K": [9.3, 9.3, 9.4, 10]}, "seebeck_mass_in_electron_masses": {"300 K": [4.2, 4.2, 4.2, 4.2], "600 K": [4.4, 4.4, 4.4, 4.3], "900 K": [4.2, 4.2, 4.2, 4.1]}, "highest_power_factor_over_relaxation_time_1e10_W_per_m_K2_s": {"300 K": 9.9, "600 K": 14, "900 K": 14}, "doping_at_that_power_factor_per_cm3": {"300 K": 4e+20, "600 K": 1e+21, "900 K": 1e+21}, "seebeck_coefficient_at_that_power_factor_microvolt_per_K": {"300 K": -171, "600 K": -187, "900 K": -228}, "gap_of_these_bands_eV": 4.68}, "ground_state": {"method": "r²SCAN", "program": "dft", "energy_above_hull_meV_per_atom": 0, "magnetic_order": "none"}, "notes_on_the_results": {"notes": ["The bands are r²SCAN's, corrected by a fit to HSE06's own levels at 38 k-points. Near the edges the fit misses a point that is left out of it by about 5 meV, on average.", "The bands have a gap of 4.68 eV, against a gap of 3.35 eV in r²SCAN with spin–orbit coupling. HSE06 places f bands only roughly, so these results would be unreliable if the narrow f bands of La lay near a band edge, which this calculation doesn't tell.", "Within 0.3 eV of their bottom, the conduction bands have minima at the zone-boundary point k = (0.5, 0, 0) (one valley), at Γ (one valley, 0.01 eV higher), at the zone-boundary point k = (0.5, 0.5, −0.5) (one valley, 0.11 eV higher) and at the zone-boundary point k = (0.5, 0, 0) (one valley, 0.18 eV higher). Here k is in the reciprocal axes of the conventional cell. Valleys with a barrier of under 15 meV between them count as one.", "The highest power factor is sought among the dopings of 10¹⁷ to 10²¹ per cm³ that give the coefficient the carriers' own sign, and leave the Fermi level within 0.5 eV of the gap. At 600 and 900 K it is still rising at one of those limits."], "on_the_method": {"known_error": "In our only tests with gaps over 1 eV in r²SCAN, on three oxides and TiCoSb, whose gaps reach 2.2 eV, it fell short of all 14 measured coefficients, typically by a third."}}, "run_times": {"this_property": ["r²SCAN+SOC single point with band energies, 7 runs (20 atoms, 36 k-points): from 22 s (bands at 8 k-points) to 55 s (bands at 72 k-points) on 16 vCPUs (AMD EPYC), summing to 4.1 min.", "Gaussian-process model of a hybrid's correction to the bands, 3 runs: 2 to 3 s each on 4 vCPUs (AMD EPYC), summing to 7 s.", "HSE06+SOC single point with band energies, 3 runs (20 atoms, 18 k-points, light settings): from 2.4 min (bands at 9 k-points) to 3.9 min (bands at 12 k-points) on 16 vCPUs (AMD EPYC), summing to 9.0 min.", "BoltzTraP2, band interpolation and Boltzmann transport (20 atoms, 17 bands, 211 irreducible k-points): 5 s on 4 vCPUs (AMD EPYC).", "BoltzTraP2, band interpolation and search for valleys (20 atoms, 17 bands, 211 irreducible k-points): 4 s on 4 vCPUs (AMD EPYC).", "Together these used 3.5 vCPU-hours."]}}